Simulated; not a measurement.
{"formula": "BaSm2CuO5", "space_group": "Pnma", "property": "the electronic and static permittivities, Born charges and optical vibrations at Γ", "method": {"name": "the dielectric response, starting from the crystal as relaxed in r²SCANh", "program": "our DFT code", "run_in": "r²SCAN, with HSE06's ε∞", "as_run": ["A magnet's response isn't set up here in r²SCANh, so the crystal was relaxed again in r²SCAN. Its cell is then 0.5% larger, and its gap on the k-mesh is 1.57 eV."], "in_general": "Perturbation theory gives the electronic permittivity and, except in most magnets, the Born charges. Where it can't take the ground state's functional, another stands in. Harmonic vibrations give the ions' part. Against measurements, r²SCAN's electronic permittivity was typically 5% off (HSE06's 2%), at worst 31% high or 66% low, and the top frequency 3%. Across 120 crystals, r²SCAN's static permittivity was typically 4% off below 20, and 21% above. Our DFT code gives the electrons' response and force constants. A repeat uses VASP. Our own scripts take slopes where runs give only forces or Berry phases, impose symmetry and sum rules, find the modes, and apply Gonze and Lee's formulas.", "caveats": ["Our PAW files hold the 4f electrons of Sm in the core, as those of a trivalent ion, so its 4f moments and levels are left out unless a method treats that shell by name."]}, "notes": ["A magnet's response isn't set up here in r²SCANh, so the crystal was relaxed again in r²SCAN. Its cell is then 0.5% larger, and its gap on the k-mesh is 1.57 eV."], "caution": "Some of these results are doubtful; see the notes after them.", "structure": {"cell": {"a": 12.351, "b": 5.746, "c": 7.284}, "sites": [["Ba", "4c", 0.0936, 0.25, 0.0679], ["Sm", "4c", 0.2116, 0.25, 0.6128], ["Sm", "4c", 0.4258, 0.25, 0.8947], ["Cu", "4c", 0.3394, 0.25, 0.2832], ["O", "4c", 0.4018, 0.25, 0.5746], ["O", "8d", 0.0677, 0.5114, 0.6678], ["O", "8d", 0.2277, 0.0085, 0.3491]], "relaxed_in": "r²SCANh", "starting_structure": "a measured one from the Crystallography Open Database"}, "values": {"electronic_permittivity": "4.31 (in HSE06, on the structure from r²SCAN)", "static_permittivity": 19.0, "refractive_index": "2.077 (in HSE06, on the structure from r²SCAN)", "birefringence": "0.065 (in HSE06, on the structure from r²SCAN)", "lowest_optical_vibration_at_Γ_in_cm⁻¹": "58 (in r²SCAN)", "highest_vibration_at_Γ_without_the_longitudinal_shift_in_cm⁻¹": "593 (in r²SCAN)", "highest_vibration_at_Γ_with_the_longitudinal_shift_in_cm⁻¹": 601}, "notes_on_the_results": {"notes": ["Our DFT code calculated the vibrations at Γ and the Born charges in r²SCAN, from the forces and the Berry phases with atoms moved, for the relaxed crystal, in its magnetic order. Perturbation theory here doesn't take that functional with spin, so the electronic permittivity is HSE06's, on the same structure. The field's k-mesh was a little too coarse. So the response is corrected by half of the change that PBEsol+U shows from that mesh to a converged one, since HSE06's electronic permittivity changed by about that share in our tests. Uncorrected, its mean is 4.29. In our tests HSE06's electronic permittivity was 5% below the measured one in MnO, and 7 to 25% below PBEsol+U's in four oxides.", "Electronic permittivity ε∞, with the ions held: 4.42 along a, 4.36 along b and 4.16 along c, with a mean of 4.31. Well below the gap and above the vibrations, the mean gives a refractive index of 2.077, and the birefringence is 0.065.", "Born charges in e, as means over directions, with their range over an element's sites: Ba +2.79, Sm +3.80 to +4.16, Cu +1.65, O −2.66 to −2.41.", "Static permittivity, with the ions free and the cell held: 17.4 along a, 19.9 along b and 19.8 along c, with a mean of 19.0. Of the 14.7 that the ions add to the mean, 1.77 comes from the vibration at 82 cm⁻¹ (kinetic energy 62% Ba and 23% O), 1.69 from that at 261 cm⁻¹ (55% O, 27% Sm and 16% Cu) and 1.48 from that at 199 cm⁻¹ (48% O, 26% Cu and 25% Sm). The polar vibrations' mean frequency, weighted by what each adds and taken over inverse squares, is 138 cm⁻¹.", "Optical vibrations at Γ, without the longitudinal shift, run from 58 to 593 cm⁻¹, and number 105. The lowest one's kinetic energy is 70% Ba and 23% Sm, and the highest one's 100% O. With the field that a long polar wave brings, the highest frequency in any direction is 601 cm⁻¹.", "For comparison, the crystal was relaxed again and calculated wholly in PBEsol, with a U of 7 eV on Cu. Its volume there is 1.6% smaller. That gives a mean electronic permittivity of 5.37 and a static one of 21.6, with the lowest vibration at 55 cm⁻¹."], "on_the_method": {"caveats": ["Our DFT code calculated the vibrations at Γ and the Born charges in r²SCAN, from the forces and the Berry phases with atoms moved, for the relaxed crystal, in its magnetic order. Perturbation theory here doesn't take that functional with spin, so the electronic permittivity is HSE06's, on the same structure. The field's k-mesh was a little too coarse. So the response is corrected by half of the change that PBEsol+U shows from that mesh to a converged one, since HSE06's electronic permittivity changed by about that share in our tests. Uncorrected, its mean is 4.29. In our tests HSE06's electronic permittivity was 5% below the measured one in MnO, and 7 to 25% below PBEsol+U's in four oxides."]}}, "run_times": {"this_calculation": ["Our DFT code, r²SCAN single point (36 atoms, 16 k-points, spin-polarised): 65 s on 4 vCPUs (AMD EPYC).", "Our DFT code, r²SCAN single point (36 atoms, 105 k-points, spin-polarised): 2.2 min on 16 vCPUs (Intel Xeon).", "Our DFT code, r²SCAN relaxation (36 atoms, 16 k-points, spin-polarised, 5 steps): 72 s on 16 vCPUs (Intel Xeon).", "Our DFT code, r²SCAN single point with band energies, 3 runs (36 atoms, 105 k-points, spin-polarised): from 84 s (bands at 60 k-points) to 2.7 min (bands at 71 k-points) on 16 vCPUs, summing to 6.0 min.", "Our DFT code, r²SCAN finite-difference Γ-point phonons with their ground state (36 atoms, 36 k-points, spin-polarised): 62 min on 16 vCPUs (AMD EPYC).", "Our DFT code, r²SCAN single point with Berry-phase polarisation, 33 runs (36 atoms, 60 k-points, spin-polarised): 2.4 to 12 min each on 16 vCPUs, summing to 3.1 h.", "Our DFT code, HSE06 single point (36 atoms, 12 k-points, spin-polarised): 15 min on 16 vCPUs (Intel Xeon).", "Our DFT code, HSE06 DFPT permittivity and Born charges with their ground state (36 atoms, 12 k-points, spin-polarised): 43 min on 32 vCPUs (AMD EPYC).", "Our DFT code, PBEsol+U single point, 2 runs (36 atoms, 16 k-points, spin-polarised): 54 to 64 s each on 4 vCPUs (AMD EPYC).", "Our DFT code, PBEsol+U single point, 2 runs (36 atoms, 105 k-points, spin-polarised): 56 to 90 s each on 16 vCPUs (AMD EPYC).", "Our DFT code, PBEsol+U search for the lowest filling of the orbitals (36 atoms, 6 k-points, spin-polarised, light settings): 25 s on 4 vCPUs (AMD EPYC).", "Our DFT code, PBEsol+U single point with band energies, 6 runs (36 atoms, 105 k-points, spin-polarised): from 72 s (bands at 18 k-points) to 4.8 min (bands at 60 k-points) on 16 vCPUs, summing to 16 min.", "Our DFT code, PBEsol+U DFPT permittivity and Born charges with their ground state, 2 runs (36 atoms, spin-polarised): 6.0 min (12 k-points) and 25 min (36 k-points, 144-point k-mesh for the field's response in a reduced basis) on 16 vCPUs.", "Our DFT code, PBEsol+U relaxation (36 atoms, 16 k-points, spin-polarised, 7 steps): 5.5 min on 16 vCPUs (Intel Xeon).", "Our DFT code, PBEsol+U DFPT Γ-point phonons, permittivity and Born charges with their ground state (36 atoms, 36 k-points, 144-point k-mesh for the field's response in a reduced basis, spin-polarised): 96 min on 32 vCPUs (Intel Xeon).", "Together these used 162 vCPU-hours."]}}